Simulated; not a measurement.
{"film": "amorphous In–Zn oxide (In:Zn = 5:1)", "defect": "a proton", "series": "Protons in whole cells of amorphous In–Ga–Zn oxides, from film to film", "method": "Plane-wave PAW DFT in our DFT code, at the one k-point (¼, ¼, ¼) and at the film's own fixed lattice. r²SCAN found the structures, with the middle of a smooth cutoff at 330 eV in the searches and then at 540 eV. HSE06, DD-PBE0 and HISS are single points at those structures, at 510 eV. DD-PBE0 has 1/ε∞ = 0.244 of exact exchange, by the film's calculated ε∞, and HISS is a double range-separated hybrid. An even number of electrons was relaxed without spin, and then tested for a lower magnetic state in r²SCAN, but not in the hybrids. \"HSE06, relaxed\" has each structure converged again in HSE06. The search alone was at the k-point (½, ½, ½). A site is named by the metals about its O in the perfect film. The proton was relaxed from three starts on every O, and from more on the lower ones, with no anneal of the film. The hydride was relaxed in holes throughout the cell, and again about the lowest. A minimum or a hop wasn't kept if its atoms that move over 0.5 Å are 20 or more, and form a chain across the cell, and so join their own images. A glass can relax for good when it's disturbed. So at low or limiting minima the defect was undone and the film relaxed, and any gain of over 0.05 eV was added back there, and at each minimum that is nearer to that film than to the first. That test can miss a gain, so a low site may still owe some of its depth to one. It can also find a gain that a form hadn't taken, which puts that form too high. H⁻ was also searched at a few single sites of the same cell, at (¼, ¼, ¼) and with its hops. The lowest of those forms count too where, after tests for a chain and for a gain, they lie clearly under the others in r²SCAN or in a hybrid's single point. At −1, H was also searched throughout the cell as a hydroxyl beside two electrons that metals trap, mostly by drawing two metals together as the O between them made way. That search was at (¼, ¼, ¼), and passed over any form whose undoing left the glass itself lower. Each such form has its own correction for images. It had no hops, so how fast it arises is unknown. The table's energies are r²SCAN single points at 540 eV on the search's structures. An O's lowest minimum may also be one that the search for hops came upon, and the low sites were searched hardest. The cell's lowest were relaxed again at 540 eV. A linear fit of ours, of the hybrids' energies to interatomic distances, then picked any further minima of charge +1 that a hybrid might put under the lowest, and up to three of those were converged too. One was passed over if it lay in another relaxed film, or if its own or a neighbour's undoing showed a gain in r²SCAN, or by that fit one of over half its depth in a hybrid. No value is the fit's. A formation energy has the Fermi level at the same method's conduction edge, with the atoms at rest, counts O from ½O₂ and H from ½H₂, and has Kumagai and Oba's correction for a charge's images, as the mean over the cell's converged structures at that charge. The level is the Fermi level at which the lowest forms that were found at the two charges tie, wherever they lie in the cell. It's counted from that edge, so one in the gap is negative. Lengths, charges and harmonic wavenumbers are r²SCAN's. In, Ga and Zn count as bonded to O within 2.65, 2.35 and 2.5 Å, and to H within 2.45, 2.2 and 2.25. A bond to O is broken or made if it passes that by 0.15 Å on both sides.", "film's_making": "The film is modelled by 7 cubic, periodic and stoichiometric cells of 174 atoms, with no surface and no hydrogen of their own. A learned potential cooled each from a melt, at 30 K/ps from 1,900 to 700 K, at no pressure. Most compositions were cooled more slowly, but those like this one then tend to crystallise. 1 more of this film's cells was dropped for beginning to crystallise. r²SCAN relaxed the cells to zero pressure, though a cube keeps a shear stress of about 1 GPa, and aged them: it put a vacancy (neutral, and +2) or a proton at each O, or a hydride beside each metal atom, relaxed, undid that and relaxed again, and kept any form that was over 0.04 eV lower with no O–O or metal–metal bond. A wider search can still find lower ones. A sputtered or ALD film isn't made so, and its structure may differ.", "known_errors": "In six cells of different compositions, r²SCAN's search for the proton went on with more starts at every O and about 70% more hops, which lowered the lowest site in one, by 0.06 eV. An anneal by a learned potential, of 32 ps at up to 900 K, then led to a deeper site in two, by 0.12 and 0.18 eV (9 and 15% of the long-range barrier), or in all six, by up to 0.5, if changes that span the cell count. None of those cells was of lowered density. Some of a site's depth in a hybrid may be a gain of the film's that r²SCAN lacks. The remaining tests were of defects at single sites in such films. Forms in five compositions were relaxed again in cells eight times as large, in r²SCAN at the lower cutoff and with no new search. Some bare vacancies then gave their electrons to the band, and fell by 0.4 to 1.5 eV (30% of r²SCAN's gap or more), so the small cell can hold forms that a film wouldn't. They were all three neutral ones whose filled level lay within 0.3 eV of the conduction edge, three of 13 from there to 0.7, and seven of nine at +1 within 0.6, but none of 13 deeper forms. With electrons kept at the defect, 39 levels moved by 0.05 eV (root mean square; 4% of that gap), and 81 formation energies by 0.06, but 20 others, in which more than five atoms move over 0.5 Å, by 0.18 (15%). At the same structures, 16 r²SCAN levels differed in VASP by 0.04 eV, and 40 formation energies by 0.07 (root mean squares; 3 and 5% of the gap). From each method's conduction edge, 29 levels lay on average 0.57 eV higher in r²SCAN than in the RPA with G₀W₀'s edge, and 0.40 higher in HSE06 (19 and 14% of G₀W₀'s gap). DD-PBE0's and HISS's differed from the RPA's by 2 and 5% of it (root mean squares), though their gaps are 17% wider. Those tests were made before the hydroxyl was searched at −1. With about twice the starts its energy stayed within 0.05 eV at 17 of 24 sites, fell at six, by up to 0.3 eV (about 25% of r²SCAN's gap), and rose at one, by 0.4. A site then also starts from the whole cell's other minima, which lowered about one in eight, by a median of 0.3 eV and up to 1.2. Others may be missed by as much. In cells eight times as large, 20 forms with two electrons trapped beside one H were relaxed again too. Five of the nine whose filled level lay over r²SCAN's conduction edge or within 0.3 eV of it gave them to the band, but none of 11 deeper ones. With their electrons kept, their levels moved by 0.05 eV (root mean square; 3% of r²SCAN's gap). With the hydroxyl, 13 r²SCAN levels differed in VASP by 0.02 eV (2% of the gap), and 11 lay on average 0.57 eV over the RPA's, HSE06's 0.36 over, DD-PBE0's 0.04 under and HISS's 0.06 over (19, 12, 1 and 2% of G₀W₀'s gap). The correction for images puts its whole charge at the H, which by a model of two point charges lowers its level by about 0.02 eV.", "lab_check": "We found no measured thermodynamic level or formation energy of this defect in an amorphous film, so those and their trends with composition are unchecked. r²SCAN and HSE06 make H a shallow donor in crystalline ZnO, In₂O₃ and β-Ga₂O₃, as H or muonium is observed to be, while DD-PBE0 and HISS put its (+1/−1) level 0.3 eV under β-Ga₂O₃'s conduction edge. In dense amorphous InGaZnO₄ each method makes the lowest H⁺ stabler than the lowest H⁻ up to the conduction edge, in all eight cells, and in HSE06 no neutral atom was stable at any of 58 sites, as measured carriers and muons imply. A hydroxyl beside two trapped electrons, which was searched after that check, is stabler than the cell's lowest H⁺ at the edge in one of them in DD-PBE0 and HISS, and in none in r²SCAN or HSE06. With no bar set, H⁻'s filled level there (at the 50 or so sites where it stood out from the valence band) was on average 27% shallower in HSE06 than a measured state that grows with H but may be OH's, and 3 to 6% deeper in HISS and DD-PBE0. Five of hydrogen's harmonic wavenumbers in crystalline ZnO and In₂O₃ were 5.3% from measured ones in r²SCAN (root mean square, with the stretches' anharmonicity taken out), which just misses our bar of 5%. HSE06's gap of amorphous InGaZnO₄ is 21% under measured ones, and DD-PBE0's and HISS's are 8 to 9% over.", "cell": {"name": "cell 1", "atoms": "In60 Zn12 O102", "side_Å": 13.3, "film's_density_g/cm³": 6.63, "defects_per_cm³": "4e+20"}, "table_in_r²SCAN": {"columns": "the O and its metals; and at its lowest minimum, H's distances to that O and to the next in Å, the furthest move of an atom of the film in Å, and the energy. Energies are in eV, over the table's lowest.", "rows": ["72 In4 0.975 2.43 0.5 0.61", "73 In4 0.972 2.06 0.7 0.86", "74 In3Zn 0.990 1.84 0.9 0.44", "75 In3Zn 1.007 1.65 0.6 0.70", "76 In4 0.979 2.01 0.5 0.42", "77 In2Zn 0.993 1.89 0.8 0.70", "78 In4 1.016 1.60 0.6 0.74", "79 In4 0.979 2.01 0.5 0.47", "80 In3 1.001 1.67 0.5 0.52", "81 In3Zn 1.077 1.36 0.7 0.53", "82 In3Zn 0.973 2.36 0.5 0.46", "83 In4 0.996 1.79 0.5 1.89", "84 In2Zn2 0.978 2.29 0.8 1.15", "85 In4 0.998 1.64 0.8 0.68", "86 In3Zn 0.978 1.93 0.5 0.70", "87 In4 0.990 1.97 0.9 1.20", "88 In3Zn 0.996 1.78 0.3 1.29", "89 In3 0.985 1.95 0.7 0.38", "90 In3Zn 0.973 2.43 0.8 1.14", "91 In3Zn 0.982 1.85 0.6 0.53", "92 In4 0.985 2.06 0.6 0.89", "93 In4 1.024 1.65 1.0 1.64", "94 In4 0.974 2.04 0.4 1.08", "95 In3 0.989 1.92 0.8 0.13", "96 In4 0.973 1.82 1.2 0.91", "97 In5 1.060 1.38 0.6 1.30", "98 In3 1.012 1.67 0.5 0.79", "99 In4 0.976 1.98 0.6 0.70", "100 In3Zn 1.014 1.59 0.9 0.52", "101 In3Zn 0.970 2.70 0.4 0.86", "102 In3Zn 1.002 1.70 0.9 0.91", "103 In3Zn 0.999 1.71 0.7 0.33", "104 In3Zn 1.013 1.56 0.8 0.64", "105 In2Zn2 1.035 1.55 0.8 1.24", "106 In2Zn2 0.988 1.87 1.1 0.88", "107 In3 0.995 1.84 0.6 0.67", "108 In4 0.997 1.75 0.7 1.12", "109 In3Zn 1.027 1.53 0.6 1.34", "110 In3 0.985 1.84 0.6 0.51", "111 In3Zn 1.013 1.61 0.5 0.85", "112 In2Zn2 1.013 1.61 0.9 0.43", "113 In4 0.997 1.79 0.5 1.09", "115 In3 1.049 1.49 0.6 0.31", "116 In2Zn 0.974 2.35 0.5 0.48", "117 In4 0.975 2.29 0.6 0.40", "118 In2Zn2 0.997 1.69 0.6 0.65", "119 In3 1.030 1.57 0.6 0.19", "120 In3 0.990 1.87 0.5 0.00", "121 In3Zn 0.992 1.80 0.6 0.53", "122 In3 0.998 1.68 0.5 0.60", "123 In4 0.996 1.86 0.5 1.09", "124 In4Zn 1.003 1.65 1.4 0.59", "125 In4 0.980 1.83 0.6 1.34", "126 In3 0.973 2.03 0.5 0.45", "127 In5 0.994 1.74 0.9 0.91", "128 In3Zn 0.996 1.62 1.6 0.16", "129 In2Zn 1.010 1.69 0.5 0.65", "130 In3Zn 0.975 2.02 0.2 0.87", "131 In4 0.998 1.75 0.6 1.30", "132 In3 0.974 2.10 0.5 0.51", "133 In4 1.044 1.45 0.8 0.81", "135 In4 0.985 1.83 0.6 1.37", "136 In4 1.031 1.56 0.7 0.51", "137 In3 1.023 1.57 0.5 0.25", "138 In2Zn2 1.038 1.53 1.0 0.72", "139 In4 0.969 2.32 0.8 0.52", "140 In3Zn 1.006 1.64 0.5 0.63", "141 In3 1.011 1.61 0.5 0.21", "142 In3Zn 1.057 1.37 0.5 0.67", "143 In4 0.976 2.22 0.5 1.30", "144 In3Zn 0.996 1.74 0.7 0.88", "145 In4 0.974 2.15 0.6 0.43", "146 In3 0.967 2.75 0.6 0.34", "147 In4 0.974 2.38 0.8 0.92", "148 In4 1.042 1.49 1.0 0.58", "149 In3Zn 0.994 1.77 0.5 1.38", "150 In4 0.982 1.96 0.8 1.40", "151 In4Zn 1.036 1.51 0.7 0.88", "152 In3Zn 0.981 2.11 0.6 0.60", "153 In3 0.995 1.74 0.5 0.19", "154 In3 1.003 1.69 0.6 0.06", "155 In4Zn 0.977 2.19 0.7 1.06", "156 In3 0.973 2.21 0.5 0.66", "157 In3Zn 0.981 1.98 1.5 0.68", "158 In4 1.003 1.69 0.5 0.88", "159 In4 0.980 2.10 0.5 1.44", "160 In3Zn 1.025 1.46 0.9 1.08", "161 In2Zn 0.972 2.62 0.8 0.61", "162 In3Zn 0.966 2.20 0.6 0.10", "163 In3Zn 0.978 2.22 0.7 1.07", "164 In3 1.089 1.41 0.7 0.62", "165 In3 1.064 1.36 0.5 0.08", "166 In3 1.005 1.69 0.5 0.22", "167 In4 0.976 1.94 0.7 0.68", "168 In3Zn 1.012 1.61 0.6 0.69", "169 In2Zn2 1.011 1.59 0.7 1.04", "170 In2Zn2 0.981 1.99 0.5 1.06", "171 In4 1.007 1.66 0.7 1.16", "172 In3Zn 0.971 2.41 0.6 0.50", "173 In4 0.993 1.75 0.7 0.85"], "mean_eV": 0.74, "standard_deviation_eV": 0.38, "mean_by_metals_eV": {"In3": "0.37 at 21 sites", "In2Zn": "0.61 at 4 sites", "In3Zn": "0.73 at 29 sites", "In4Zn": "0.85 at 3 sites", "In2Zn2": "0.89 at 8 sites", "In4": "0.95 at 33 sites"}}, "O_on_which_no_minimum_was_kept": {"In4": 1, "In3": 1}, "cell's_gap_eV": {"r²SCAN": 0.87, "HSE06": 1.89, "DD-PBE0": 2.52, "HISS": 2.82, "HSE06, relaxed": 1.94}, "lowest_at_charge_+1": [{"site": "O 120 (In3)", "its_metals_in_the_perfect_film_(and_how_many_O_each_has)": "In at 2.12 Å (6 O), In at 2.15 Å (5 O), In at 2.18 Å (6 O)", "hydrogen_is": "a hydroxyl", "hydrogen": [{"nearest_O_Å": 0.99, "next_O_Å": 1.88, "between_those_O_Å": 2.83, "nearest_O's_metals": "In at 2.26 Å (6 O), In at 2.32 Å (5 O), In at 2.41 Å (6 O)", "Bader_charge_e": 0.61}], "H's_wavenumbers_cm⁻¹": [3287, 1146, 821], "film's_change": {"furthest_move": "Zn by 0.52 Å", "move_over_0.5_Å": "1 Zn", "bonds_made": "1 Zn–O"}, "atoms_within_3.5_Å_xyz": "H 0.00 0.00 0.00; O -0.32 0.93 0.07; O -0.03 -1.86 -0.27; In -0.19 1.29 -2.22; O -1.03 -0.55 -2.38; In -0.92 0.72 2.40; O 0.66 -0.90 2.49; In 1.16 2.64 0.23; O 2.49 1.14 1.07; In -0.53 -2.47 1.60; O -2.21 -0.96 1.94; In -1.72 -2.31 -1.48; In 1.68 -2.80 -1.05", "formation_energy_eV": {"r²SCAN": -1.68, "HSE06": -1.51, "DD-PBE0": -1.23, "HISS": -1.11, "HSE06, relaxed": -1.45}}, {"site": "O 120 (In3)", "its_metals_in_the_perfect_film_(and_how_many_O_each_has)": "In at 2.12 Å (6 O), In at 2.15 Å (5 O), In at 2.18 Å (6 O)", "hydrogen_is": "a hydroxyl", "hydrogen": [{"nearest_O_Å": 0.988, "next_O_Å": 1.9, "between_those_O_Å": 2.84, "nearest_O's_metals": "In at 2.26 Å (6 O), In at 2.32 Å (5 O), In at 2.42 Å (6 O)", "Bader_charge_e": 0.61}], "H's_wavenumbers_cm⁻¹": [3314, 1134, 812], "film's_change": {"furthest_move": "O by 0.30 Å"}, "atoms_within_3.5_Å_xyz": "H 0.00 0.00 0.00; O -0.32 0.93 0.07; O -0.04 -1.88 -0.25; In -0.18 1.29 -2.22; O -0.91 -0.59 -2.44; In -0.92 0.74 2.41; O 0.68 -0.88 2.51; In 1.17 2.63 0.23; O 2.50 1.14 1.07; In -0.51 -2.44 1.64; O -2.20 -0.95 1.95; In -1.71 -2.30 -1.50; In 1.68 -2.79 -1.02", "formation_energy_eV": {"r²SCAN": -1.63, "HSE06": -1.47, "DD-PBE0": -1.19, "HISS": -1.08, "HSE06, relaxed": -1.42}}, {"site": "O 154 (In3)", "its_metals_in_the_perfect_film_(and_how_many_O_each_has)": "In at 2.08 Å (5 O), In at 2.13 Å (6 O), In at 2.17 Å (6 O)", "hydrogen_is": "a hydroxyl", "hydrogen": [{"nearest_O_Å": 1.003, "next_O_Å": 1.69, "between_those_O_Å": 2.68, "nearest_O's_metals": "In at 2.21 Å (6 O), In at 2.22 Å (5 O), In at 2.31 Å (6 O)", "Bader_charge_e": 0.62}], "H's_wavenumbers_cm⁻¹": [2960, 1172, 977], "film's_change": {"furthest_move": "In by 0.63 Å", "move_over_0.5_Å": "1 In and 1 Zn", "bonds_broken": "1 In–O", "bonds_made": "1 In–O and 1 Zn–O"}, "atoms_within_3.5_Å_xyz": "H 0.00 0.00 0.00; O 0.72 0.23 0.66; O -1.04 -0.78 -1.09; In 2.39 0.83 -0.67; O 0.93 1.29 -2.10; O -1.88 1.87 -0.52; In -1.40 -2.35 0.20; In 0.19 -0.51 -2.76; In 1.02 -1.21 2.32; In -2.33 1.17 1.36; In 0.92 2.16 1.92; O -2.70 -0.90 1.19; O 0.36 -2.86 1.17; In -2.73 0.43 -1.75; O -1.02 1.72 2.79; O 3.01 -0.96 -1.45", "formation_energy_eV": {"r²SCAN": -1.61, "HSE06": -1.55, "DD-PBE0": -1.27, "HISS": -1.29, "HSE06, relaxed": -1.49}}], "lowest_H⁻_at_charge_−1,_from_165_starts": [{"hydrogen_is": "H on metal", "hydrogen": [{"nearest_O_Å": 2.619, "its_metals": "In at 1.89 Å (5 O), In at 2.01 Å (6 O)", "Bader_charge_e": -0.49}], "H's_wavenumbers_cm⁻¹": [1479, 810, 673], "film's_change": {"furthest_move": "In by 0.23 Å"}, "atoms_within_3.5_Å_xyz": "H 0.00 0.00 0.00; In -1.77 0.62 -0.21; In 1.79 -0.57 -0.72; In 1.29 1.53 1.51; O 2.09 -0.51 1.50; O -2.16 -1.53 0.10; O -0.57 2.51 0.68; O 2.02 1.66 -0.54; O 0.92 -2.53 -0.09; O -1.19 1.67 -1.96; O 1.13 -0.23 -2.73; Zn 1.01 -2.08 1.89; O -0.05 1.00 2.96; O -2.74 0.67 1.72; In 0.47 3.10 -1.20", "formation_energy_eV": {"r²SCAN": 1.02, "HSE06": 0.91, "DD-PBE0": 0.62, "HISS": 0.49, "HSE06, relaxed": 0.85}}, {"hydrogen_is": "H on metal", "hydrogen": [{"nearest_O_Å": 2.629, "its_metals": "In at 1.87 Å (4 O), In at 2.03 Å (5 O)", "Bader_charge_e": -0.46}], "H's_wavenumbers_cm⁻¹": [1365, 818, 650], "film's_change": {"furthest_move": "O by 2.11 Å", "move_over_0.5_Å": "13 O and 4 In", "bonds_broken": "8 In–O and 2 Zn–O", "bonds_made": "8 In–O and 1 Zn–O"}, "atoms_within_3.5_Å_xyz": "H 0.00 0.00 0.00; In 0.42 0.15 -1.82; In 0.77 -1.20 1.45; O 1.44 0.77 2.06; O 1.46 2.02 -0.86; O 0.31 -2.65 0.01; O -2.39 -1.23 0.34; In -2.23 0.51 1.47; In 0.85 2.59 1.07; O -1.07 -1.03 2.57; O -0.77 -1.47 -2.47; O -1.20 2.28 1.89; O 2.06 -0.78 -2.59; In -1.58 -2.84 -1.10", "formation_energy_eV": {"r²SCAN": 1.02, "HSE06": 0.88, "DD-PBE0": 0.6, "HISS": 0.4, "HSE06, relaxed": 0.84}, "notes": ["It came from the search at a single site, whose runs are in that one's record.", "The film doesn't go back once this form is undone, but in r²SCAN stays 0.42 eV over where it began, which could hide a gain of its own."]}, {"hydrogen_is": "H on metal", "hydrogen": [{"nearest_O_Å": 2.611, "its_metals": "In at 1.84 Å (4 O), Zn at 2.11 Å (4 O)", "Bader_charge_e": -0.44}], "H's_wavenumbers_cm⁻¹": [1387, 716, 509], "film's_change": {"furthest_move": "Zn by 0.53 Å", "move_over_0.5_Å": "1 Zn", "bonds_made": "1 Zn–O"}, "atoms_within_3.5_Å_xyz": "H 0.00 0.00 0.00; In 1.48 -0.71 0.83; Zn 0.68 1.80 -0.87; Zn -2.22 0.19 -0.75; O -1.36 1.85 -1.24; O 2.35 1.16 0.03; O -2.18 -1.62 -0.11; O 1.06 -2.70 -0.03; O 0.89 -1.05 -2.69; In -0.75 -2.79 -0.97; O 1.29 -0.67 2.91; O 0.80 3.37 0.25", "formation_energy_eV": {"r²SCAN": 1.04, "HSE06": 0.92, "DD-PBE0": 0.64, "HISS": 0.54, "HSE06, relaxed": 0.89}}], "level_(+1/−1)_with_H⁻_alone_at_−1,_from_the_conduction_edge_eV": {"r²SCAN": 1.35, "HSE06": 1.22, "DD-PBE0": 0.93, "HISS": 0.85, "HSE06, relaxed": 1.16}, "methods_agree_on_its_sign": true, "lowest_hydroxyls_beside_two_trapped_electrons_at_charge_−1,_from_386_starts": [{"hydrogen_is": "a hydroxyl", "hydrogen": [{"nearest_O_Å": 0.989, "next_O_Å": 1.84, "between_those_O_Å": 2.82, "nearest_O's_metals": "Zn at 2.02 Å (4 O), In at 2.19 Å (5 O), Zn at 2.40 Å (5 O)", "Bader_charge_e": 0.61}], "trapped_electrons": {"of_the_highest_filled_level": "In with 3 O has 23% (and gains 0.78 e), In with 5 O has 10% (and gains 0.33 e)", "closest_of_those_metals": "In–In at 3.00 Å, against 3.85 in the perfect film"}, "H's_wavenumbers_cm⁻¹": [3281, 1123, 790], "film's_change": {"furthest_move": "O by 2.31 Å", "move_over_0.5_Å": "1 O and 1 In", "bonds_broken": "2 In–O", "bonds_made": "1 In–O"}, "atoms_within_3.5_Å_xyz": "H 0.00 0.00 0.00; O 0.27 -0.42 -0.85; O -0.85 0.80 1.43; Zn -1.37 -0.29 -2.03; In 2.18 -1.41 -0.45; Zn 1.41 1.20 -2.21; O 2.01 -1.35 1.65; In -2.63 1.36 0.51; O -0.58 1.36 -2.70; O -3.00 -0.24 -0.90; O 3.00 0.42 -1.29; In -1.68 -0.66 2.82; O 1.63 2.77 -1.13", "formation_energy_eV": {"r²SCAN": 0.27, "HSE06": 0.12, "DD-PBE0": -0.16, "HISS": -0.06, "HSE06, relaxed": 0.07}, "notes": ["Here, in r²SCAN, the highest filled level lies over the conduction edge or within 0.3 eV of it, so in a larger cell the band may take its electrons.", "The film doesn't go back once this form is undone, but in r²SCAN stays 0.52 eV over where it began, which could hide a gain of its own."]}, {"hydrogen_is": "a hydroxyl", "hydrogen": [{"nearest_O_Å": 0.984, "next_O_Å": 2.08, "between_those_O_Å": 3.04, "nearest_O's_metals": "Zn at 2.01 Å (4 O), Zn at 2.11 Å (4 O), In at 2.35 Å (5 O)", "Bader_charge_e": 0.6}], "trapped_electrons": {"of_the_highest_filled_level": "In with 4 O has 15% (and gains 0.50 e), In with 5 O has 13% (and gains 0.42 e)", "closest_of_those_metals": "In–In at 2.91 Å, against 3.24 in the perfect film"}, "H's_wavenumbers_cm⁻¹": [3419, 1054, 820], "film's_change": {"furthest_move": "O by 2.18 Å", "move_over_0.5_Å": "2 O and 1 Zn", "bonds_broken": "2 In–O", "bonds_made": "1 In–O and 1 Zn–O"}, "atoms_within_3.5_Å_xyz": "H 0.00 0.00 0.00; O 0.26 -0.43 -0.85; O -1.02 0.57 1.72; Zn -1.50 -0.94 -1.69; Zn 1.45 0.96 -1.89; In 2.16 -1.61 -0.14; O 1.39 2.33 -0.57; O 1.86 -1.52 1.91; In -2.81 1.13 0.81; O 3.01 0.19 -0.96; O -3.16 -0.45 -0.60; O -1.62 -2.81 -1.17", "formation_energy_eV": {"r²SCAN": 0.53, "HSE06": 0.39, "DD-PBE0": 0.13, "HISS": 0.25, "HSE06, relaxed": 0.35}, "notes": ["Here, in r²SCAN and HSE06, the highest filled level lies over the conduction edge or within 0.3 eV of it, so in a larger cell the band may take its electrons.", "The film doesn't go back once this form is undone, but in r²SCAN stays 1.41 eV over where it began, which could hide a gain of its own."]}, {"hydrogen_is": "a hydroxyl", "hydrogen": [{"nearest_O_Å": 0.97, "next_O_Å": 2.33, "between_those_O_Å": 3.21, "nearest_O's_metals": "Zn at 1.99 Å (4 O), In at 2.26 Å (6 O), In at 2.44 Å (5 O)", "Bader_charge_e": 0.59}], "trapped_electrons": {"of_the_highest_filled_level": "In with 5 O has 18% (and gains 0.47 e), In with 4 O has 15% (and gains 0.43 e)", "closest_of_those_metals": "In–In at 2.84 Å, against 3.37 in the perfect film"}, "H's_wavenumbers_cm⁻¹": [3669, 808, 651], "film's_change": {"furthest_move": "O by 1.96 Å", "move_over_0.5_Å": "4 O and 1 In", "bonds_broken": "4 In–O and 1 Zn–O", "bonds_made": "1 In–O and 1 Zn–O"}, "atoms_within_3.5_Å_xyz": "H 0.00 0.00 0.00; O 0.08 0.73 -0.64; O -1.33 -1.56 1.11; O 1.31 0.00 2.05; Zn 1.75 1.32 -1.55; O -1.65 1.53 1.49; In -0.68 2.77 -0.04; In -1.50 0.23 -2.42; O 0.13 -0.99 -2.85; Zn 2.82 0.78 1.18; Zn -1.34 -2.85 -0.32; In 0.04 1.54 2.79; In -0.07 -1.76 2.68; O 0.63 -3.27 -0.67; In -2.81 -0.39 1.92; O -2.68 -1.81 -1.27; O 0.67 3.00 -1.63", "formation_energy_eV": {"r²SCAN": 0.63, "HSE06": 0.46, "DD-PBE0": 0.19, "HISS": 0.22, "HSE06, relaxed": 0.42}, "notes": ["Here, in r²SCAN and HSE06, the highest filled level lies over the conduction edge or within 0.3 eV of it, so in a larger cell the band may take its electrons.", "The film doesn't go back once this form is undone, but in r²SCAN stays 1.29 eV over where it began, which could hide a gain of its own."]}], "that_level_with_the_lower_of_H⁻_and_a_hydroxyl_beside_two_trapped_electrons_eV": {"r²SCAN": 0.97, "HSE06": 0.84, "DD-PBE0": 0.55, "HISS": 0.62, "HSE06, relaxed": 0.78}, "methods_agree_on_that_one's_sign": true, "note_on_it": "In r²SCAN it rests on a shallow trap, whose electrons the band may take in a larger cell.", "notes": ["In the search, the defect was undone at 68 minima of charge +1, and the film gained under 0.05 eV at each.", "Of the minima that the fit picked, 1 was passed over for a likely gain of the film's, which wasn't added back."], "run_times": ["rough r²SCAN relaxations of a search, in our DFT code, 58 runs (175 atoms): 122 to 611 s each on 8 vCPUs (AMD EPYC, Intel Xeon).", "r²SCAN single points at the search's sites, with the search for lower states, in our DFT code, 5 runs (175 atoms): 22 to 220 s each on one H200.", "rough r²SCAN relaxations of a search, in our DFT code, 23 runs (174 to 175 atoms): 8 to 70 s each on one H200.", "r²SCAN relaxation and single point, in our DFT code, 10 runs (174 to 175 atoms): 13 to 25 s each on one H200.", "single points in HSE06, DD-PBE0, HISS, with the search for lower states, in our DFT code, 17 runs (174 to 175 atoms): 38 to 64 s each on one H200.", "HSE06 relaxation and single point, in our DFT code, 10 runs (174 to 175 atoms): 20 to 31 s each on one H200.", "single points in r²SCAN, HSE06, DD-PBE0, HISS, with the search for lower states, in our DFT code (174 atoms): 143 s on one H200.", "single points in HSE06, with the search for lower states, in our DFT code (174 atoms): 45 s on one H200.", "the whole cell's rough r²SCAN force constants, by finite differences, in our DFT code, 14 runs (175 atoms): 129 to 201 s each on one H200.", "r²SCAN saddle search and single point, in our DFT code, 7 runs (175 atoms): 14 to 18 s each on one H200.", "HSE06 saddle search and single point, in our DFT code, 7 runs (175 atoms): 33 to 43 s each on one H200.", "the molecule H₂ in each method, in our DFT code (2 atoms): 63 s on one H200.", "r²SCAN force constants by finite differences, in our DFT code, 9 runs (175 atoms): 13 to 25 s each on one H200.", "rough r²SCAN relaxations of a search, in our DFT code, 102 runs (174 to 175 atoms): 108 to 3,231 s each on 4 vCPUs (AMD EPYC, Intel Xeon).", "r²SCAN relaxation and single point, in our DFT code, 6 runs (174 to 175 atoms): 181 to 212 s each on 8 vCPUs (AMD EPYC).", "single points in HSE06, DD-PBE0, HISS, with the search for lower states, in our DFT code, 3 runs (175 atoms): 785 to 1,130 s each on 16 vCPUs (AMD EPYC, Intel Xeon).", "HSE06 relaxation and single point, in our DFT code, 3 runs (175 atoms): 495 to 1,130 s each on 16 vCPUs (AMD EPYC, Intel Xeon).", "r²SCAN force constants by finite differences, in our DFT code, 3 runs (175 atoms): 396 to 619 s each on 8 vCPUs (AMD EPYC, Intel Xeon)."]}